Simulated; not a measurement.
{"formula": "Ag2SiS3", "space_group": "P2_1/c", "property": "Seebeck coefficient against doping and temperature", "of": {"carriers": "holes"}, "method": {"name": "Boltzmann equation at a constant relaxation time, on HSE06's bands with spin–orbit coupling, as our own script fitted them to its levels and r²SCAN's", "program": "The DFT code and BoltzTraP2 26.3.1", "known_error": "In our only tests with gaps over 1 eV in r²SCAN, on three oxides and TiCoSb, whose gaps reach 2.2 eV, it fell short of all 14 measured coefficients, typically by a third. Our checks add no k-points between the lines that a note describes, so a value can occasionally be off by several times what they show, above all where many bands cross near an edge, as in a supercell."}, "notes": ["Each mass is that of one parabolic band with as many holes and the same conductivity or Seebeck coefficient.", "The values without an axis are for grains of all orientations side by side. In so low a symmetry the axes are the conductivity's principal ones, which are found anew at each doping and temperature.", "While one sign of carrier conducts, the coefficient depends on how the relaxation time changes with energy, and not on its length. The second set of values has scattering in proportion to the density of states, which in doped crystals missed measurements by more, nearly always falling short, and sometimes had the wrong sign.", "Doping only moves the Fermi level in the static crystal's bands, which is crude at 10²¹ per cm³. Phonon drag and polarons are left out, and whether the crystal can be so doped or so heated isn't calculated.", "The remaining notes are on the crystal's structure and ground state.", "r²SCAN puts Cu's and Ag's filled d levels too high, so such a compound's gap is typically 0.6 to 1.1 eV too narrow, and can close."], "caution": "Some of these results are doubtful; see the notes after them.", "structure": {"cell": {"a": 6.64, "b": 6.655, "c": 13.234, "beta": 118.14}, "sites": [["Ag", "4e", 0.0109, 0.1094, 0.3932], ["Ag", "4e", 0.2572, 0.5299, 0.7519], ["Si", "4e", 0.3441, 0.6547, 0.4992], ["S", "4e", 0.0582, 0.7493, 0.3481], ["S", "4e", 0.3483, 0.1704, 0.0204], ["S", "4e", 0.3896, 0.7024, 0.1494]], "relaxed_in": "r²SCAN", "starting_structure": "a calculated one from the Materials Project"}, "values": {"net_doping_per_cm3": [1e+18, 1e+19, 1e+20, 1e+21], "seebeck_coefficient_microvolt_per_K": {"300 K": [620, 422, 230, 79], "600 K": [714, 516, 319, 138], "900 K": [766, 568, 371, 181]}, "seebeck_coefficient_with_scattering_by_density_of_states_microvolt_per_K": {"300 K": [559, 361, 170, 7], "600 K": [651, 452, 256, 79], "900 K": [712, 514, 317, 135]}, "seebeck_coefficient_by_axis_microvolt_per_K": {"best conducting": {"300 K": [603, 405, 211, 41], "600 K": [681, 483, 286, 157], "900 K": [750, 552, 366, 192]}, "second": {"300 K": [636, 439, 247, 102], "600 K": [736, 538, 341, 99], "900 K": [768, 568, 359, 195]}, "third": {"300 K": [638, 441, 249, 101], "600 K": [735, 537, 341, 156], "900 K": [783, 585, 387, 153]}}, "conductivity_over_relaxation_time_1e18_per_ohm_m_s": {"300 K": [0.015, 0.15, 1.4, 9.6], "600 K": [0.0094, 0.094, 0.91, 7.1], "900 K": [0.0068, 0.068, 0.67, 5.7]}, "conductivity_over_relaxation_time_by_axis_1e18_per_ohm_m_s": {"best conducting": {"300 K": [0.022, 0.22, 2.0, 11], "600 K": [0.011, 0.11, 1.1, 7.4], "900 K": [0.0071, 0.071, 0.69, 6.1]}, "second": {"300 K": [0.012, 0.12, 1.1, 9.1], "600 K": [0.0087, 0.087, 0.85, 7.0], "900 K": [0.0068, 0.068, 0.67, 5.8]}, "third": {"300 K": [0.011, 0.11, 1.1, 8.8], "600 K": [0.0083, 0.083, 0.81, 7.0], "900 K": [0.0066, 0.066, 0.65, 5.2]}}, "fermi_level_below_the_valence_band_top_eV": {"300 K": [-0.12, -0.06, 0.0, 0.1], "600 K": [-0.32, -0.2, -0.07, 0.07], "900 K": [-0.53, -0.35, -0.17, 0.02]}, "conductivity_mass_in_electron_masses": {"300 K": [1.9, 1.9, 2.0, 2.9], "600 K": [3.0, 3.0, 3.1, 4.0], "900 K": [4.1, 4.1, 4.2, 4.9]}, "seebeck_mass_in_electron_masses": {"300 K": [2.7, 2.7, 2.7, 2.7], "600 K": [2.8, 2.8, 2.8, 2.7], "900 K": [2.8, 2.8, 2.8, 2.7]}, "highest_power_factor_over_relaxation_time_1e10_W_per_m_K2_s": {"300 K": 8.6, "600 K": 15, "900 K": 19}, "doping_at_that_power_factor_per_cm3": {"300 K": 3e+20, "600 K": 6e+20, "900 K": 1e+21}, "seebeck_coefficient_at_that_power_factor_microvolt_per_K": {"300 K": 161, "600 K": 180, "900 K": 181}, "gap_of_these_bands_eV": 2.51}, "ground_state": {"method": "r²SCAN", "program": "dft", "energy_above_hull_meV_per_atom": 3, "magnetic_order": "none"}, "notes_on_the_results": {"notes": ["The bands are r²SCAN's, corrected by a fit to HSE06's own levels at 35 k-points. Near the edges the fit misses a point that is left out of it by about 2 meV, on average.", "The bands have a gap of 2.51 eV, against a gap of 1.83 eV in r²SCAN with spin–orbit coupling.", "Within 0.3 eV of their top, the valence bands have maxima at the zone-boundary point k = (0.5, 0.5, −0.5) (one valley, shared by 2 bands), at Γ (one valley, 0.24 eV lower), at the zone-boundary point k = (0.5, 0, 0) (one valley, 0.27 eV lower) and at the zone-boundary point k = (0, 0.5, 0.5) (one valley, 0.29 eV lower). Here k is in the reciprocal axes of the conventional cell. Valleys with a barrier of under 15 meV between them count as one. Where two bands cross, the interpolation can make the crossing look like a valley.", "The sums count the calculated bands' states within 1.2 eV of the band edges, with BoltzTraP2's limit on the Fermi function's argument (fd._FD_XMAX) set to 60. For the second set, our script finds the mean squared velocity at each energy in bins of 0.005 meV, on up to eight randomly shifted k-meshes.", "BoltzTraP2 interpolated the bands from 832 k-points that symmetry leaves distinct, and misses further points near the edges by about 1 meV. The crystal's lattice planes lie up to 11.7 Å apart, so each k-point near a band edge was put on a line of 16 across the zone, at right angles to those planes. As a check, the sums were repeated with lines of half as many, and with a Fourier series that is smoother from one line to the next, each time with other random shifts. That changes the given tables of Seebeck coefficients and conductivities by 1% or less, with a coefficient's size taken as at least 86 μV/K and at most 500.", "The highest power factor is sought among the dopings of 10¹⁷ to 10²¹ per cm³ that give the coefficient the carriers' own sign, and leave the Fermi level within 0.5 eV of the gap. At 900 K it is still rising at one of those limits.", "The remaining notes are on the crystal's structure and ground state.", "Learned potentials relaxed some other structures of this formula and put them higher, and DFT didn't calculate them, so one may still be lower."]}, "run_times": {"this_property": ["r²SCAN+SOC single point with band energies, 16 runs (24 atoms, 18 k-points): from 25 s (bands at 5 k-points) to 2.8 min (bands at 62 k-points) on 16 vCPUs, summing to 26 min.", "Gaussian-process model of a hybrid's correction to the bands, 3 runs: 2 s each on 4 vCPUs (AMD EPYC), summing to 6 s.", "HSE06+SOC single point with band energies, 5 runs (24 atoms, 8 k-points, bands at 6 k-points, light settings): 2.5 to 3.0 min each on 32 vCPUs (AMD EPYC), summing to 13 min.", "BoltzTraP2, band interpolation and Boltzmann transport, 3 runs (24 atoms, 14 bands): from 8 s (422 irreducible k-points) to 20 s (832 irreducible k-points) on 4 vCPUs (AMD EPYC), summing to 46 s.", "BoltzTraP2, band interpolation and search for valleys (24 atoms, 14 bands, 154 irreducible k-points): 2 s on 4 vCPUs (AMD EPYC).", "Together these used 14 vCPU-hours."]}}